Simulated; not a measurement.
{"material": "amorphous Sn₅₄Zn₃₇In₉ oxide", "family": "amorphous oxide semiconductors", "design": {"base": "Sn", "second": "Zn", "second_percent": 37, "third": "In", "third_percent": 9, "fourth": null, "fourth_percent": 0}, "nominal_atomic_percent": {"In": 3.48, "O": 61.32, "Sn": 20.89, "Zn": 14.31}, "method": "One cell of this glass, which learned potentials quenched from the melt and DFT then relaxed. One cell's values scatter about the glass's. Springs kept the hot anions from pairing. So fast a quench leaves more disorder than a real glass has, and the composition may really crystallise or unmix. VASP then calculated the cells in r²SCAN+rVV10 at one k-point, without spin. A cell counts as relaxed if no force is over 0.15 eV/Å. A learned potential proposes how the ions follow a strain or a field, and directions in which it slides are pinned. That can leave one cell's modulus a fifth too high. The moduli are Voigt's averages, an upper bound. Neighbours are counted within 1.32 times the cation's usual distance to its three nearest anions, and their means are over the cations. The mean bond length averages each kind of bond's median. The formation energy is from the elements' crystals and molecules, whose runs had their own cutoff and k-meshes, with no correction. The electrons' responses are plain r²SCAN's. ε∞ is from our DFT code, by perturbation theory on a 3×3×3 mesh, with the cells as VASP had relaxed them. The ions' part of κ is VASP's, with Born charges from a finite field at one k-point. The spectrum is VASP's, of independent electrons on a 3×3×3 mesh, with the empty bands raised by HSE06's shift. Tauc's line is fitted where α is 30,000 to 200,000 per cm, and no gap is given where it ends well below the cells' lowest transitions. The index is at 633 nm, from our DFT code's ε∞, with that spectrum's dispersion.", "check_against_measurements": {"summary": "Against measurements on dense films and bulk glasses of oxides and oxynitrides, this method's mean error, and its root-mean-square error in a change, were: density 1% low and 5% (45 cases); Young's modulus 18% low and 21% (29 cases); index 1% high and 3% (34 cases); dielectric constant κ 3% low and 37% (76 cases); Tauc gap 13% low and 23% (31 cases, and 1 with no value). Over amorphous materials of all sorts, they were 1% high and 2% for 50 bond lengths, and 1% high and 13% for 53 coordination numbers. No formation energy or thermal conductivity was compared. Those cases had ε∞ from VASP's finite field at one k-point, so the index and κ with our DFT code's ε∞ haven't been compared with measurements.", "properties": {"density": {"bar": "met", "least_change_taken_as_resolved": "12%"}, "Young's modulus": {"bar": "missed, with an error in a change of 21% (23% among films), against a bar of 11% and 64% for predicting no change", "least_change_taken_as_resolved": "26%"}, "refractive index": {"bar": "missed, with an error in a change of 4.1% among films, against a bar of 3.5% and 19% for predicting no change", "least_change_taken_as_resolved": "7%"}, "dielectric constant κ": {"bar": "missed, with an error in a change of 37% (45% among films), against a bar of 15% and 90% for predicting no change", "least_change_taken_as_resolved": "57%"}, "mean bond length": {"bar": "missed, with an error in a change of 2.7% among films, against a bar of 2% and 22% for predicting no change", "least_change_taken_as_resolved": "4%"}, "mean coordination number": {"bar": "missed, with an error in a change of 13% (15% among films), against a bar of 10% and 69% for predicting no change", "least_change_taken_as_resolved": "17%"}}}, "atoms_in_the_cell": {"In": 4, "O": 63, "Sn": 21, "Zn": 15}, "density_g_per_cm3": 6.526, "youngs_modulus_gpa": 132.438, "mean_coordination": 5.45, "mean_bond_length_angstrom": 2.071, "formation_energy_ev_per_atom": -1.729, "static_dielectric_constant": 16.484, "refractive_index": 2.151, "bulk_modulus_gpa": 130.445, "shear_modulus_gpa": 49.759, "electronic_dielectric_constant": 4.384, "hse06_gap_between_levels_at_gamma_ev": 2.38, "failures": [], "structure_from_the_learned_potential": {"cubic_cell_side_angstrom": 10.815, "positions_angstrom": {"In": [[8.206, 3.535, 6.811], [3.948, 5.618, 2.014], [4.408, 10.035, 0.088], [3.949, 3.977, 9.684]], "O": [[5.817, 10.106, 7.401], [7.58, 3.831, 0.414], [8.904, 1.326, 10.57], [8.864, 9.582, 8.557], [1.584, 1.988, 5.397], [2.528, 6.803, 5.769], [8.901, 9.577, 0.511], [6.816, 5.257, 6.226], [5.301, 8.642, 9.376], [2.452, 9.271, 0.934], [5.011, 5.449, 3.834], [6.353, 2.621, 5.834], [0.435, 0.195, 8.149], [10.196, 3.034, 7.511], [3.781, 7.011, 0.435], [2.589, 7.974, 8.599], [5.347, 5.532, 9.558], [8.484, 8.23, 3.669], [7.908, 10.659, 5.194], [3.488, 0.95, 0.876], [6.08, 9.065, 0.972], [0.599, 4.671, 4.351], [0.972, 7.049, 1.375], [6.261, 2.977, 3.121], [7.822, 8.224, 6.611], [3.529, 10.643, 9.097], [6.232, 1.106, 0.258], [8.781, 2.697, 4.894], [0.737, 0.782, 10.804], [10.447, 10.555, 5.631], [2.476, 10.262, 3.47], [4.783, 7.397, 6.912], [7.797, 4.067, 8.745], [2.845, 9.813, 6.258], [2.095, 2.916, 8.747], [9.436, 5.691, 5.622], [3.704, 1.635, 6.763], [3.55, 1.946, 3.421], [0.839, 1.935, 2.469], [3.961, 4.609, 7.587], [6.173, 6.252, 1.549], [1.272, 4.939, 7.034], [0.183, 8.558, 10.0], [5.302, 0.368, 5.15], [9.92, 5.894, 8.827], [6.015, 0.425, 2.697], [9.831, 3.872, 2.174], [2.151, 4.536, 2.061], [1.963, 5.53, 9.697], [4.564, 3.731, 0.918], [9.131, 6.374, 1.048], [7.648, 1.417, 7.856], [8.626, 0.507, 2.816], [7.857, 5.503, 3.567], [0.19, 7.817, 6.943], [3.404, 7.423, 3.173], [3.247, 4.027, 4.972], [6.033, 7.866, 4.511], [7.546, 7.061, 9.672], [10.42, 4.007, 10.569], [5.397, 2.467, 8.917], [0.365, 7.879, 4.208], [0.168, 9.716, 2.349]], "Sn": [[7.702, 6.819, 5.229], [2.63, 3.361, 6.725], [1.72, 0.316, 1.72], [1.929, 3.266, 3.588], [5.747, 7.157, 10.65], [3.286, 0.559, 4.985], [7.403, 10.602, 1.304], [10.079, 10.522, 9.869], [4.295, 6.965, 4.923], [4.028, 9.138, 7.811], [7.13, 1.415, 4.19], [1.726, 8.367, 2.845], [7.287, 2.375, 9.778], [0.436, 4.335, 8.788], [9.63, 9.841, 3.937], [9.459, 4.348, 3.997], [0.579, 6.396, 5.607], [1.978, 7.512, 10.443], [8.568, 5.318, 10.206], [5.635, 1.311, 7.242], [4.92, 1.975, 1.858]], "Zn": [[5.271, 3.897, 4.86], [8.685, 10.578, 6.947], [2.827, 6.26, 7.697], [7.755, 7.121, 2.276], [10.165, 2.38, 0.96], [9.867, 7.775, 8.439], [7.103, 8.593, 8.392], [5.745, 5.659, 7.727], [0.022, 1.504, 6.546], [0.364, 5.104, 1.353], [6.335, 9.475, 5.501], [10.045, 8.059, 0.888], [1.996, 0.961, 9.146], [6.891, 4.494, 2.068], [0.962, 9.523, 6.772]]}}, "structure_relaxed_by_dft": {"cubic_cell_side_angstrom": 10.793, "positions_angstrom": {"In": [[8.194, 3.538, 6.799], [3.944, 5.622, 1.999], [4.39, 10.029, 0.09], [3.944, 3.987, 9.674]], "O": [[5.826, 10.078, 7.35], [7.557, 3.815, 0.414], [8.879, 1.299, 10.549], [8.809, 9.618, 8.529], [1.581, 1.989, 5.375], [2.537, 6.771, 5.753], [8.883, 9.542, 0.522], [6.762, 5.211, 6.18], [5.284, 8.644, 9.358], [2.453, 9.267, 0.918], [5.019, 5.449, 3.816], [6.359, 2.594, 5.837], [0.451, 0.193, 8.135], [10.16, 3.02, 7.51], [3.759, 7.006, 0.414], [2.582, 7.994, 8.568], [5.353, 5.529, 9.551], [8.479, 8.192, 3.699], [7.864, 10.594, 5.207], [3.477, 0.967, 0.877], [6.059, 9.052, 0.981], [0.61, 4.671, 4.311], [0.974, 7.035, 1.371], [6.26, 2.965, 3.131], [7.961, 7.979, 6.775], [3.554, 10.661, 9.059], [6.215, 1.096, 0.264], [8.78, 2.656, 4.893], [0.736, 0.78, 10.777], [10.43, 10.535, 5.632], [2.474, 10.242, 3.463], [4.779, 7.389, 6.902], [7.752, 4.068, 8.721], [2.841, 9.79, 6.235], [2.085, 2.929, 8.735], [9.426, 5.627, 5.638], [3.684, 1.64, 6.761], [3.536, 1.937, 3.401], [0.841, 1.944, 2.469], [3.958, 4.615, 7.577], [6.171, 6.252, 1.555], [1.257, 4.909, 6.995], [0.176, 8.545, 9.959], [5.255, 0.393, 5.126], [9.883, 5.891, 8.8], [6.017, 0.415, 2.706], [9.784, 3.835, 2.164], [2.147, 4.541, 2.038], [1.954, 5.544, 9.647], [4.565, 3.728, 0.929], [9.136, 6.316, 1.058], [7.62, 1.426, 7.857], [8.622, 0.494, 2.834], [7.857, 5.481, 3.57], [0.239, 7.759, 6.947], [3.411, 7.428, 3.17], [3.271, 4.021, 4.956], [6.055, 7.854, 4.555], [7.542, 7.073, 9.689], [10.394, 3.994, 10.542], [5.375, 2.464, 8.923], [0.366, 7.856, 4.186], [0.174, 9.717, 2.346]], "Sn": [[7.703, 6.775, 5.235], [2.631, 3.371, 6.711], [1.714, 0.327, 1.718], [1.946, 3.273, 3.567], [5.733, 7.164, 10.642], [3.246, 0.574, 4.978], [7.399, 10.576, 1.31], [10.077, 10.459, 9.846], [4.297, 6.946, 4.912], [4.022, 9.133, 7.785], [7.134, 1.406, 4.189], [1.726, 8.356, 2.818], [7.274, 2.369, 9.768], [0.426, 4.342, 8.764], [9.639, 9.801, 3.937], [9.449, 4.308, 3.99], [0.59, 6.371, 5.578], [1.945, 7.518, 10.398], [8.534, 5.31, 10.177], [5.608, 1.317, 7.247], [4.917, 1.971, 1.866]], "Zn": [[5.316, 3.922, 4.886], [8.668, 10.661, 6.949], [2.805, 6.264, 7.692], [7.774, 7.094, 2.278], [10.155, 2.352, 0.946], [9.562, 7.688, 8.14], [7.052, 8.663, 8.398], [5.734, 5.66, 7.712], [0.037, 1.503, 6.543], [0.336, 5.094, 1.352], [6.236, 9.51, 5.416], [10.005, 8.0, 0.811], [2.002, 0.984, 9.134], [6.872, 4.482, 2.071], [0.962, 9.487, 6.819]]}}, "run_times": ["r²SCAN response to a field in our DFT code, 4 runs (101 to 103 atoms): 28 to 33 s each on one H100."]}